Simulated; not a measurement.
{"material": "amorphous Y₀.₈Pr₀.₂O₁.₅ on Si", "family": "amorphous insulators on silicon, germanium and other cubic channels", "design": {"channel": "Si", "host": "Y", "guest": "Pr", "share": 0.2, "nitrogen": 0}, "what": "one periodic stack of amorphous Y₀.₈Pr₀.₂O₁.₅ and Si(001), with two interfaces", "formula": "Pr9Y35O82Si88", "method": "A stack is periodic, with two abrupt interfaces on Si(001), and has no native oxide, interlayer, hydrogen or fixed charge. The insulator has just enough extra anions to take the electrons of the faces' cut bonds. The insulator was melted and quenched between the faces by the learned potential PET-MAD, with every mass set to 25 u, under restraints that keep the channel whole, its back bonds free of anions, the anions apart and the film unpolarised. Then r²SCAN relaxed it for up to about eight steps at one k-point, with the channel's inner planes held, and lined up the two sides by the potentials at their atoms. The insulator's edges are medians over 6 cells of the glass alone, which PET-MAD quenched and r²SCAN relaxed. They are from PBE0 with 1/ε∞ of exact exchange, in one snapshot of PET-MAD's zero-point and 300 K vibrations. The channel's edges are HSE06's at r²SCAN's lattice, with the valence edge raised as spin–orbit coupling raises r²SCAN's. The code is our DFT code, but for the channel's lattice and spin–orbit shift and the glass's ε∞, which are VASP's.", "check_against_measurements": {"summary": "This method failed its check, against internal photoemission from one group on 12 channels and photoemission from seven groups on silicon. Between channels, a change in the insulator's conduction edge over the channel's valence edge was 0.68 eV off (root mean square), where 0.5 was allowed and predicting no change gives 0.70. A change of insulator was 0.69 eV off for electrons, against 0.64, and 0.87 for holes, against 0.92. Without silica, both were about twice as far off as predicting no change. Against internal photoemission, the conduction edges of insulators other than silica lay 0.5 eV too low on silicon, on average, and 0.5 eV too high on germanium. Barriers for holes were 0.7 eV too high on average, and Al₂O₃'s and HfO₂'s on silicon 0.9 to 2.3 eV too high. Nine of the alloy channels weren't compared, SiGe among them. The channel's gap, which the barrier for electrons subtracts, is unchecked, as are the density, the permittivity and the bonds.", "properties": {}}, "known_limit": "Where our DFT code holds a lanthanide's 4f shell in the core, it uses pslibrary's PAW files with an added f projector. That projector was set by agreement with VASP, so a repeat in VASP isn't wholly independent.", "caveats": ["The potential feels no long-range field, and it sets where the ions near the interface end up, and so the interface's dipole. Melting eight pairs again in r²SCAN moved their mean barriers by up to 0.7 eV, and the standard errors leave that out.", "A stack has a gap if r²SCAN gives it over 0.3 eV at its one k-point. The others are averaged in, and the mean is unsound if they are the majority.", "The learned potential treated Pr as La. DFT has Pr with its 4f shell in the core, so the edges leave out any 4f levels.", "By our own rule, a cell is partly crystallised if its cations' strongest Bragg peak is over half a perfect crystal's. Glassy ones have 0.15 to 0.4 of it, and some lie between.", "The hybrid's gaps of these glasses can miss those of real films by about 2 eV either way. Silica's is 9.9 eV against a measured 8.9 (Afanas'ev and Stesmans, 2000)."], "against_photoemission": "This very pair wasn't compared. In the check's Y₂O₃ on Si, the insulator's conduction edge over the channel's valence edge is 0.13 eV below the median of 2 series of measurements (whose values span 0.4 eV), and the barrier for holes is 0.14 eV below the median of 2 series of measurements (whose values span 0.8 eV). This design may miss by another amount.", "this_stack": {"electron_barrier_ev": 1.886, "hole_barrier_ev": 2.427, "r2scan_gap_at_one_k_point_ev": 1.231}, "mean_of_all_stacks": {"electron_barrier_ev": 1.777, "hole_barrier_ev": 2.537, "percent_with_a_gap": 90.0}, "partly_crystallised": false, "strongest_bragg_peak_of_the_cations": 0.279, "mean_atom_of_the_channel_faces": {"bonds_to_insulator_anions": 2.0, "bonds_to_insulator_cations": 0.0, "bonds_along_the_face": 0.0, "share_with_under_four_bonds": 0.0}, "largest_force_left_ev_angstrom": 0.062, "quench_ps": 13.8, "structure_from_learned_potential": {"lattice_angstrom": [[10.88, 0.0, 0.0], [0.0, 10.88, 0.0], [0.0, 0.0, 32.924]], "sites_fractional": [["Si", 0.9827, 0.9772, 0.4214], ["Si", 0.2774, 0.2632, 0.4087], ["Si", 0.0341, 0.5236, 0.4168], ["Si", 0.2551, 0.7223, 0.4168], ["Si", 0.5218, 0.0307, 0.4142], ["Si", 0.7334, 0.2331, 0.4123], ["Si", 0.4859, 0.4625, 0.411], ["Si", 0.7646, 0.7729, 0.4112], ["Si", 0.1287, 0.3777, 0.373], ["Si", 0.3856, 0.1273, 0.3684], ["Si", 0.1354, 0.8741, 0.3792], ["Si", 0.3837, 0.6168, 0.3721], ["Si", 0.6286, 0.3674, 0.3688], ["Si", 0.8827, 0.1216, 0.3758], ["Si", 0.6234, 0.882, 0.3722], ["Si", 0.8805, 0.6239, 0.3749], ["Si", 0.001, 0.2505, 0.3325], ["Si", 0.2499, 0.9981, 0.3325], ["Si", 0.0054, 0.7541, 0.3333], ["Si", 0.2516, 0.5006, 0.3302], ["Si", 0.5035, 0.2508, 0.3271], ["Si", 0.7538, 0.0036, 0.3313], ["Si", 0.5015, 0.7507, 0.3314], ["Si", 0.7542, 0.5023, 0.3315], ["Si", 0.125, 0.125, 0.2891], ["Si", 0.375, 0.375, 0.2891], ["Si", 0.125, 0.625, 0.2891], ["Si", 0.375, 0.875, 0.2891], ["Si", 0.625, 0.125, 0.2891], ["Si", 0.875, 0.375, 0.2891], ["Si", 0.625, 0.625, 0.2891], ["Si", 0.875, 0.875, 0.2891], ["Si", 0.0, 0.0, 0.2478], ["Si", 0.25, 0.25, 0.2478], ["Si", 0.0, 0.5, 0.2478], ["Si", 0.25, 0.75, 0.2478], ["Si", 0.5, 0.0, 0.2478], ["Si", 0.75, 0.25, 0.2478], ["Si", 0.5, 0.5, 0.2478], ["Si", 0.75, 0.75, 0.2478], ["Si", 0.125, 0.375, 0.2065], ["Si", 0.375, 0.125, 0.2065], ["Si", 0.125, 0.875, 0.2065], ["Si", 0.375, 0.625, 0.2065], ["Si", 0.625, 0.375, 0.2065], ["Si", 0.875, 0.125, 0.2065], ["Si", 0.625, 0.875, 0.2065], ["Si", 0.875, 0.625, 0.2065], ["Si", 0.0, 0.25, 0.1652], ["Si", 0.25, 0.0, 0.1652], ["Si", 0.0, 0.75, 0.1652], ["Si", 0.25, 0.5, 0.1652], ["Si", 0.5, 0.25, 0.1652], ["Si", 0.75, 0.0, 0.1652], ["Si", 0.5, 0.75, 0.1652], ["Si", 0.75, 0.5, 0.1652], ["Si", 0.125, 0.125, 0.1239], ["Si", 0.375, 0.375, 0.1239], ["Si", 0.125, 0.625, 0.1239], ["Si", 0.375, 0.875, 0.1239], ["Si", 0.625, 0.125, 0.1239], ["Si", 0.875, 0.375, 0.1239], ["Si", 0.625, 0.625, 0.1239], ["Si", 0.875, 0.875, 0.1239], ["Si", 0.0025, 0.998, 0.0813], ["Si", 0.2482, 0.2533, 0.0834], ["Si", 0.0002, 0.5016, 0.0808], ["Si", 0.2477, 0.7509, 0.0797], ["Si", 0.4984, 1.0, 0.0821], ["Si", 0.7509, 0.2507, 0.0829], ["Si", 0.4962, 0.505, 0.0847], ["Si", 0.7477, 0.7511, 0.0828], ["Si", 0.1283, 0.3759, 0.0392], ["Si", 0.3733, 0.1302, 0.0428], ["Si", 0.1271, 0.8779, 0.0358], ["Si", 0.3775, 0.6229, 0.0399], ["Si", 0.624, 0.3834, 0.0458], ["Si", 0.8755, 0.1268, 0.041], ["Si", 0.616, 0.8675, 0.0406], ["Si", 0.8753, 0.6324, 0.0403], ["Si", 0.0269, 0.2243, 0.9991], ["Si", 0.2417, 0.027, 0.9977], ["Si", 0.9693, 0.7818, 0.9956], ["Si", 0.279, 0.4801, 0.9975], ["Si", 0.4846, 0.2773, 0.0056], ["Si", 0.7543, 0.9853, 0.004], ["Si", 0.518, 0.7191, 0.9953], ["Si", 0.7292, 0.5184, 0.0029], ["O", 0.2178, 0.6662, 0.7344], ["Y", 0.5382, 0.2034, 0.7645], ["Y", 0.3354, 0.1138, 0.498], ["O", 0.9186, 0.2069, 0.8333], ["Pr", 0.788, 0.4064, 0.6812], ["O", 0.1236, 0.0462, 0.8639], ["O", 0.4638, 0.4737, 0.5812], ["O", 0.2628, 0.5995, 0.8406], ["O", 0.8707, 0.1885, 0.5418], ["O", 0.3228, 0.889, 0.6558], ["O", 0.0434, 0.4497, 0.5688], ["O", 0.4885, 0.0558, 0.6111], ["O", 0.2936, 0.3122, 0.6146], ["Pr", 0.7195, 0.122, 0.8507], ["Pr", 0.1615, 0.7671, 0.6735], ["Y", 0.152, 0.4732, 0.7184], ["Y", 0.1113, 0.405, 0.5099], ["O", 0.4018, 0.8597, 0.8679], ["Y", 0.7568, 0.2471, 0.9445], ["Y", 0.4054, 0.6547, 0.8888], ["O", 0.7629, 0.2517, 0.7388], ["Y", 0.2561, 0.7564, 0.793], ["O", 0.7025, 0.3976, 0.534], ["O", 0.2268, 0.5381, 0.9561], ["O", 0.6876, 0.9608, 0.5158], ["O", 0.2662, 0.5246, 0.5229], ["O", 0.668, 0.3143, 0.6238], ["Y", 0.8348, 0.9175, 0.9123], ["O", 0.9261, 0.9185, 0.5587], ["O", 0.33, 0.7554, 0.4583], ["Pr", 0.8754, 0.6631, 0.7616], ["Pr", 0.0124, 0.9701, 0.8104], ["Y", 0.4883, 0.9514, 0.9234], ["O", 0.3782, 0.3695, 0.9834], ["O", 0.5567, 0.4938, 0.4527], ["O", 0.9951, 0.0045, 0.4696], ["O", 0.4607, 0.9899, 0.457], ["O", 0.8675, 0.1131, 0.9094], ["O", 0.1437, 0.6231, 0.429], ["Y", 0.5566, 0.6757, 0.74], ["Y", 0.9333, 0.3192, 0.7783], ["Y", 0.8489, 0.3385, 0.5871], ["O", 0.0438, 0.7318, 0.8067], ["O", 0.4916, 0.2328, 0.5273], ["O", 0.4512, 0.4548, 0.8754], ["Y", 0.3058, 0.9301, 0.5893], ["Y", 0.647, 0.4807, 0.8429], ["Pr", 0.7608, 0.5234, 0.4811], ["O", 0.264, 0.2655, 0.8729], ["O", 0.9777, 0.2821, 0.9565], ["O", 0.1288, 0.1223, 0.9849], ["O", 0.5943, 0.0495, 0.8006], ["O", 0.4661, 0.7556, 0.9511], ["O", 0.6937, 0.0335, 0.9622], ["O", 0.797, 0.6648, 0.536], ["O", 0.4742, 0.1154, 0.8846], ["Y", 0.4395, 0.2907, 0.9104], ["Y", 0.6463, 0.5879, 0.5788], ["O", 0.9548, 0.4676, 0.7252], ["O", 0.1335, 0.4171, 0.7901], ["Y", 0.0519, 0.0749, 0.5322], ["O", 0.7097, 0.7379, 0.4561], ["O", 0.4631, 0.8753, 0.5497], ["O", 0.531, 0.3937, 0.7953], ["O", 0.5867, 0.6588, 0.8647], ["Y", 0.2588, 0.503, 0.5976], ["O", 0.9634, 0.7848, 0.6404], ["Y", 0.4882, 0.27, 0.5985], ["Y", 0.8635, 0.839, 0.502], ["Y", 0.7613, 0.7783, 0.6685], ["Y", 0.5928, 0.8317, 0.8285], ["O", 0.3748, 0.3688, 0.428], ["O", 0.7698, 0.2966, 0.4552], ["O", 0.6516, 0.7623, 0.6109], ["O", 0.2275, 0.9604, 0.7873], ["O", 0.9851, 0.7308, 0.9495], ["O", 0.8633, 0.8895, 0.9865], ["Y", 0.6375, 0.9382, 0.5825], ["Y", 0.4874, 0.9779, 0.6751], ["O", 0.7234, 0.6011, 0.7047], ["Y", 0.457, 0.4586, 0.5136], ["O", 0.0213, 0.1339, 0.7586], ["O", 0.6544, 0.9238, 0.8893], ["O", 0.8756, 0.8669, 0.4261], ["O", 0.8631, 0.4897, 0.8126], ["Y", 0.0431, 0.218, 0.8855], ["O", 0.6722, 0.312, 0.8884], ["O", 0.6883, 0.696, 0.7871], ["O", 0.3215, 0.9941, 0.9591], ["O", 0.2303, 0.9588, 0.5235], ["O", 0.5575, 0.2372, 0.9649], ["O", 0.9827, 0.4689, 0.4595], ["O", 0.029, 0.7191, 0.5113], ["O", 0.8174, 0.5296, 0.6141], ["Y", 0.3146, 0.0647, 0.844], ["O", 0.551, 0.6307, 0.5193], ["O", 0.5887, 0.8284, 0.7014], ["O", 0.4295, 0.1161, 0.7163], ["O", 0.2126, 0.737, 0.5845], ["O", 0.6317, 0.1285, 0.4295], ["O", 0.0285, 0.4367, 0.8896], ["O", 0.9389, 0.2604, 0.6421], ["Pr", 0.8797, 0.0646, 0.7114], ["O", 0.4501, 0.7662, 0.7845], ["Y", 0.2297, 0.1251, 0.7421], ["Y", 0.6994, 0.1905, 0.5076], ["Pr", 0.9681, 0.6592, 0.581], ["Y", 0.5321, 0.8162, 0.4923], ["O", 0.1325, 0.0578, 0.5959], ["Y", 0.9569, 0.9752, 0.6207], ["Y", 0.2163, 0.7438, 0.5166], ["O", 0.7913, 0.4464, 0.9652], ["O", 0.6284, 0.6188, 0.9866], ["O", 0.8753, 0.8553, 0.7249], ["O", 0.1747, 0.5595, 0.6555], ["O", 0.3429, 0.2045, 0.7919], ["O", 0.1937, 0.2844, 0.7035], ["Pr", 0.0101, 0.508, 0.9505], ["Y", 0.1361, 0.213, 0.6438], ["O", 0.8446, 0.9261, 0.8463], ["Y", 0.3273, 0.3912, 0.8231], ["Y", 0.0591, 0.5465, 0.8352], ["O", 0.0675, 0.0366, 0.6778], ["O", 0.2346, 0.1783, 0.4454], ["O", 0.7653, 0.9795, 0.6442], ["O", 0.1801, 0.2275, 0.5225]]}, "structure_after_r2scan": {"lattice_angstrom": [[10.88, 0.0, 0.0], [0.0, 10.88, 0.0], [0.0, 0.0, 32.924]], "sites_fractional": [["Si", 0.9773, 0.9752, 0.4204], ["Si", 0.273, 0.2773, 0.41], ["Si", 0.0289, 0.5263, 0.4154], ["Si", 0.2512, 0.7217, 0.4156], ["Si", 0.516, 0.0323, 0.414], ["Si", 0.7302, 0.2321, 0.4113], ["Si", 0.4903, 0.4695, 0.4084], ["Si", 0.7603, 0.7713, 0.4101], ["Si", 0.1251, 0.382, 0.372], ["Si", 0.3769, 0.1311, 0.3706], ["Si", 0.1321, 0.8743, 0.3791], ["Si", 0.3829, 0.6209, 0.3711], ["Si", 0.6282, 0.3669, 0.3675], ["Si", 0.8806, 0.1213, 0.3755], ["Si", 0.6194, 0.8834, 0.3723], ["Si", 0.8771, 0.6256, 0.3738], ["Si", 0.0003, 0.2501, 0.3321], ["Si", 0.2486, 0.9984, 0.3326], ["Si", 0.0046, 0.7544, 0.3327], ["Si", 0.2519, 0.5015, 0.3297], ["Si", 0.4996, 0.2483, 0.3276], ["Si", 0.7525, 0.0031, 0.3312], ["Si", 0.5014, 0.7522, 0.3306], ["Si", 0.7538, 0.5015, 0.3306], ["Si", 0.125, 0.125, 0.2891], ["Si", 0.375, 0.375, 0.2891], ["Si", 0.125, 0.625, 0.2891], ["Si", 0.375, 0.875, 0.2891], ["Si", 0.625, 0.125, 0.2891], ["Si", 0.875, 0.375, 0.2891], ["Si", 0.625, 0.625, 0.2891], ["Si", 0.875, 0.875, 0.2891], ["Si", 0.0, 0.0, 0.2478], ["Si", 0.25, 0.25, 0.2478], ["Si", 0.0, 0.5, 0.2478], ["Si", 0.25, 0.75, 0.2478], ["Si", 0.5, 0.0, 0.2478], ["Si", 0.75, 0.25, 0.2478], ["Si", 0.5, 0.5, 0.2478], ["Si", 0.75, 0.75, 0.2478], ["Si", 0.125, 0.375, 0.2065], ["Si", 0.375, 0.125, 0.2065], ["Si", 0.125, 0.875, 0.2065], ["Si", 0.375, 0.625, 0.2065], ["Si", 0.625, 0.375, 0.2065], ["Si", 0.875, 0.125, 0.2065], ["Si", 0.625, 0.875, 0.2065], ["Si", 0.875, 0.625, 0.2065], ["Si", 0.0, 0.25, 0.1652], ["Si", 0.25, 0.0, 0.1652], ["Si", 0.0, 0.75, 0.1652], ["Si", 0.25, 0.5, 0.1652], ["Si", 0.5, 0.25, 0.1652], ["Si", 0.75, 0.0, 0.1652], ["Si", 0.5, 0.75, 0.1652], ["Si", 0.75, 0.5, 0.1652], ["Si", 0.125, 0.125, 0.1239], ["Si", 0.375, 0.375, 0.1239], ["Si", 0.125, 0.625, 0.1239], ["Si", 0.375, 0.875, 0.1239], ["Si", 0.625, 0.125, 0.1239], ["Si", 0.875, 0.375, 0.1239], ["Si", 0.625, 0.625, 0.1239], ["Si", 0.875, 0.875, 0.1239], ["Si", 0.0027, 0.9968, 0.0815], ["Si", 0.2482, 0.2526, 0.0833], ["Si", 0.9996, 0.501, 0.0811], ["Si", 0.2477, 0.7502, 0.0798], ["Si", 0.4987, 0.999, 0.0819], ["Si", 0.7504, 0.2504, 0.0828], ["Si", 0.4968, 0.5035, 0.0842], ["Si", 0.7459, 0.7512, 0.0826], ["Si", 0.1249, 0.374, 0.0392], ["Si", 0.3721, 0.1276, 0.0428], ["Si", 0.124, 0.8739, 0.0357], ["Si", 0.3747, 0.6204, 0.0397], ["Si", 0.6221, 0.3794, 0.0446], ["Si", 0.874, 0.1243, 0.0415], ["Si", 0.6134, 0.8654, 0.0395], ["Si", 0.8717, 0.6285, 0.0408], ["Si", 0.022, 0.2223, 0.9991], ["Si", 0.2372, 0.0253, 0.9987], ["Si", 0.9657, 0.7741, 0.9959], ["Si", 0.2745, 0.4775, 0.9974], ["Si", 0.4803, 0.2737, 0.0046], ["Si", 0.7559, 0.9822, 0.0042], ["Si", 0.5146, 0.7143, 0.9947], ["Si", 0.7271, 0.516, 0.0022], ["O", 0.2108, 0.6515, 0.7303], ["Y", 0.513, 0.1911, 0.7629], ["Y", 0.3231, 0.1092, 0.4988], ["O", 0.8946, 0.1998, 0.8305], ["Pr", 0.7793, 0.3975, 0.6778], ["O", 0.1052, 0.0404, 0.8611], ["O", 0.4541, 0.464, 0.5787], ["O", 0.2445, 0.5924, 0.8381], ["O", 0.858, 0.1802, 0.54], ["O", 0.3123, 0.8766, 0.6527], ["O", 0.0329, 0.4432, 0.5621], ["O", 0.4802, 0.0477, 0.61], ["O", 0.2864, 0.2977, 0.6126], ["Pr", 0.6988, 0.1114, 0.851], ["Pr", 0.1605, 0.7384, 0.667], ["Y", 0.1373, 0.4598, 0.7168], ["Y", 0.1103, 0.3831, 0.5043], ["O", 0.3859, 0.8494, 0.8671], ["Y", 0.7473, 0.2446, 0.9434], ["Y", 0.3852, 0.6441, 0.8874], ["O", 0.7551, 0.244, 0.7329], ["Y", 0.2394, 0.7454, 0.7891], ["O", 0.6872, 0.3948, 0.5311], ["O", 0.2223, 0.5323, 0.9553], ["O", 0.6793, 0.9541, 0.5138], ["O", 0.2598, 0.5074, 0.5193], ["O", 0.6615, 0.3066, 0.6207], ["Y", 0.8231, 0.9169, 0.9118], ["O", 0.9115, 0.9072, 0.5591], ["O", 0.3254, 0.7537, 0.4574], ["Pr", 0.8569, 0.6507, 0.7586], ["Pr", 0.9955, 0.9599, 0.8082], ["Y", 0.4696, 0.9405, 0.9208], ["O", 0.3745, 0.3679, 0.9837], ["O", 0.5599, 0.4972, 0.4507], ["O", 0.9915, 0.0065, 0.4682], ["O", 0.4511, 0.9922, 0.4564], ["O", 0.8549, 0.1126, 0.9073], ["O", 0.1404, 0.6227, 0.4285], ["Y", 0.5413, 0.6679, 0.738], ["Y", 0.9148, 0.309, 0.7755], ["Y", 0.8411, 0.3357, 0.5837], ["O", 0.0257, 0.7242, 0.8019], ["O", 0.4823, 0.2229, 0.5258], ["O", 0.4339, 0.4472, 0.8727], ["Y", 0.2975, 0.9218, 0.5875], ["Y", 0.6265, 0.4743, 0.8401], ["Pr", 0.7593, 0.5176, 0.479], ["O", 0.2519, 0.2551, 0.8707], ["O", 0.9708, 0.2766, 0.9562], ["O", 0.1259, 0.1218, 0.986], ["O", 0.5799, 0.0415, 0.7982], ["O", 0.4578, 0.7485, 0.9507], ["O", 0.6979, 0.0345, 0.9626], ["O", 0.7889, 0.6585, 0.5337], ["O", 0.4607, 0.1059, 0.8814], ["Y", 0.4315, 0.2814, 0.9077], ["Y", 0.6361, 0.5824, 0.5763], ["O", 0.9411, 0.4635, 0.7232], ["O", 0.1157, 0.4072, 0.7881], ["Y", 0.0393, 0.0614, 0.5331], ["O", 0.7061, 0.731, 0.4547], ["O", 0.4551, 0.8738, 0.5478], ["O", 0.5099, 0.3822, 0.7932], ["O", 0.5666, 0.6504, 0.8633], ["Y", 0.2487, 0.4836, 0.5927], ["O", 0.9578, 0.765, 0.6401], ["Y", 0.4807, 0.261, 0.5963], ["Y", 0.8535, 0.8318, 0.5009], ["Y", 0.7485, 0.7666, 0.6668], ["Y", 0.5765, 0.8212, 0.8273], ["O", 0.3771, 0.38, 0.425], ["O", 0.7675, 0.295, 0.4542], ["O", 0.6421, 0.7573, 0.6084], ["O", 0.2097, 0.9478, 0.7858], ["O", 0.9825, 0.718, 0.9506], ["O", 0.8628, 0.8844, 0.9861], ["Y", 0.6315, 0.9333, 0.5806], ["Y", 0.4738, 0.9675, 0.6731], ["O", 0.7075, 0.5922, 0.7027], ["Y", 0.4556, 0.4524, 0.5108], ["O", 0.0036, 0.1206, 0.758], ["O", 0.6406, 0.9207, 0.8891], ["O", 0.8706, 0.8654, 0.4257], ["O", 0.8474, 0.4816, 0.8098], ["Y", 0.0239, 0.212, 0.8819], ["O", 0.6523, 0.3039, 0.8867], ["O", 0.6692, 0.6821, 0.7864], ["O", 0.3135, 0.9935, 0.959], ["O", 0.2188, 0.948, 0.5226], ["O", 0.5478, 0.2303, 0.9631], ["O", 0.9761, 0.4682, 0.4575], ["O", 0.0217, 0.7193, 0.5091], ["O", 0.8067, 0.5248, 0.6112], ["Y", 0.2962, 0.0568, 0.8419], ["O", 0.5367, 0.6299, 0.5185], ["O", 0.5742, 0.8174, 0.6985], ["O", 0.4099, 0.1016, 0.7146], ["O", 0.2002, 0.7226, 0.5833], ["O", 0.6273, 0.1289, 0.4293], ["O", 0.0162, 0.4284, 0.8861], ["O", 0.9324, 0.2724, 0.6395], ["Pr", 0.8595, 0.0546, 0.7094], ["O", 0.4344, 0.7597, 0.7826], ["Y", 0.2071, 0.1091, 0.7391], ["Y", 0.6893, 0.1843, 0.5052], ["Pr", 0.9601, 0.6489, 0.5777], ["Y", 0.5238, 0.813, 0.4906], ["O", 0.1218, 0.0427, 0.5962], ["Y", 0.9526, 0.955, 0.6216], ["Y", 0.2089, 0.732, 0.5149], ["O", 0.7889, 0.4446, 0.9641], ["O", 0.6269, 0.6167, 0.9854], ["O", 0.8523, 0.846, 0.724], ["O", 0.1711, 0.534, 0.6521], ["O", 0.3226, 0.1925, 0.7895], ["O", 0.1784, 0.2726, 0.702], ["Pr", 0.0072, 0.4991, 0.9481], ["Y", 0.1227, 0.2065, 0.6417], ["O", 0.8298, 0.9168, 0.8466], ["Y", 0.3077, 0.3813, 0.8214], ["Y", 0.0396, 0.5394, 0.832], ["O", 0.0499, 0.0374, 0.6768], ["O", 0.2247, 0.2245, 0.4527], ["O", 0.7613, 0.9699, 0.6439], ["O", 0.1697, 0.2112, 0.528]]}, "definitions": "The barrier for holes is the channel's valence edge less the insulator's, and that for electrons is the insulator's conduction edge less the channel's. By our own rule, the glass's valence edge passes over one filled level for every 20 anions, which in oxides usually puts it 0.2 to 0.7 eV under the highest, and with nitrogen can put it further. Its conduction edge passes over up to as many empty levels that are spread over fewer than ten atoms.", "run_times": ["r²SCAN and HSE06 on the channel's crystal in our DFT code (8 atoms): 26 s on 16 vCPUs (Intel Xeon).", "melt, quench and vibrations of the glass with PET-MAD, 6 runs (100 atoms): 2,038 to 2,684 s each on 4 vCPUs (AMD EPYC).", "r²SCAN relaxation of the glass in our DFT code, 6 runs (100 atoms): 202 to 702 s each on 16 vCPUs (AMD EPYC).", "levels of the glass in our DFT code, once with HSE06 and twice with dielectric-dependent PBE0, 6 runs (100 atoms): 234 to 413 s each on 16 vCPUs (AMD EPYC, Intel Xeon).", "melt and quench of the insulator on the channel with PET-MAD, 10 runs (214 atoms): 540 to 1,103 s each on 16 vCPUs (AMD EPYC, Intel Xeon).", "r²SCAN relaxation of the stack in our DFT code, 10 runs (214 atoms): 130 to 436 s each on 16 vCPUs (AMD EPYC, Intel Xeon)."]}